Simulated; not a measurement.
{"formula": "Ni3PtO", "space_group": "Pm-3m", "property": "relaxed structure and formation energy", "method": {"name": "r²SCAN", "program": "our DFT code", "known_error": "On magnetic metals in our tests, it missed measured formation enthalpies by 0.08 eV per atom and volumes by 2% on average. Its competing phases and elements may have used any of our builds. Put on one zero, their energies agreed within 0.13 meV per atom in nine of ten, but about one magnetic run in fifty ended in another state."}, "notes": ["A learned potential took the relaxation's first steps, and DFT finished it. No distortion of lower symmetry was looked for, except any that an order of spins or orbitals brings, so the crystal may be unstable against one.", "The values with spin–orbit coupling rest on a further run, with no atom moved and the spins started along c. All the others leave it out. In our tests on six compounds, our DFT code and VASP differed by 0.01 eV per atom on average in the coupling's effect on the formation energy.", "The hull is built from a list of measured and predicted phases of these elements, in the same method. Most of those were relaxed by a learned potential and then loosely by DFT, which in a few left the potential's cell as it was.", "In our tests the cohesive energies of 22 transition metals missed by 0.4 eV per atom on average, and a compound carries its elements' errors in proportion.", "The states at the Fermi level are averaged over about 0.1 eV.", "The formation energy is relative to ferromagnetic fcc Ni, fcc Pt and O₂ molecules.", "Our list of phases has no other structure of this formula, so none was compared.", "r²SCAN can give a metal moments that are too large, or that the real one lacks, and can choose the wrong order."], "caution": "Some of these results are doubtful; see the notes after them.", "structure": {"cell": {"a": 3.833}, "sites": [["Ni", "3c", 0, 0.5, 0.5], ["Pt", "1a", 0, 0, 0], ["O", "1b", 0.5, 0.5, 0.5]], "relaxed_in": "r²SCAN", "before_relaxation": {"source": "a calculated one from the Alexandria database", "space_group": "Pm-3m", "cell": {"a": 3.966}, "sites": [["Ni", "3c", 0, 0.5, 0.5], ["Pt", "1a", 0, 0, 0], ["O", "1b", 0.5, 0.5, 0.5]]}}, "values": {"formation_energy_eV_per_atom": -0.265, "energy_above_hull_meV_per_atom": 264, "cohesive_energy_eV_per_atom": 4.76, "band_gap_eV": 0.0, "states_at_fermi_level_per_eV_per_atom": 0.61, "unenhanced_sommerfeld_coefficient_mJ_per_K2_per_mol_of_atoms": 1.43, "density_g_per_cm3": 11.41, "volume_Å3_per_atom": 11.27, "magnetic_order": "ferrimagnetic", "kind_of_order_is_decided_in_this_method": true, "net_moment_μB_per_formula_unit": 1.06, "formation_energy_with_spin_orbit_eV_per_atom": -0.253, "band_gap_with_spin_orbit_eV": 0.0, "states_at_fermi_level_with_spin_orbit_per_eV_per_atom": 0.67, "dimensions_of_bonding": 3, "is_polar": false, "nearest_neighbours_Å": {"Ni–O": 1.92, "Ni–Pt": 2.71}, "neighbours": {"Ni": "2 O at 1.92 Å (180° apart), 8 Ni at 2.71 Å and 4 Pt at 2.71 Å", "Pt": "12 Ni at 2.71 Å [cuboctahedron]", "O": "6 Ni at 1.92 Å [ONi₆ octahedron]"}, "shortest_distances_of_other_pairs_Å": {"Pt–Pt": 3.83}, "lowest_mixture_of_other_formulas": [{"formula": "NiO", "space_group": "Fm-3m", "share_of_atoms": 0.4, "formation_energy_eV_per_atom": -1.167, "structure_is_from": "the Materials Project"}, {"formula": "Ni3Pt", "space_group": "Pm-3m", "share_of_atoms": 0.4, "formation_energy_eV_per_atom": -0.09, "structure_is_from": "the Materials Project"}, {"formula": "NiPt", "space_group": "P4/mmm", "share_of_atoms": 0.2, "formation_energy_eV_per_atom": -0.132, "structure_is_from": "the Materials Project"}], "energy_above_that_mixture_meV_per_atom": 264}, "notes_on_the_results": {"notes": ["In its magnetic order, a distortion strains the crystal by up to 0.6%, which is averaged out in the structure that is given."]}, "run_times": {"relaxation_and_ground_state": ["The learned potential PET-OMat, first guess at the structure, which DFT may not use (5 atoms): 8 s on 4 vCPUs (AMD EPYC).", "Our DFT code, r²SCAN single point, 14 runs: from 5 s (5 atoms, 128 k-points, spin-polarised) to 27 s (10 atoms, 432 k-points, spin-polarised, light settings) on 4 vCPUs (AMD EPYC), summing to 2.9 min.", "Our DFT code, r²SCAN relaxation, 3 runs (5 atoms, 686 k-points, spin-polarised): from 13 s to 18 s (both of those: 8 steps) on 4 vCPUs (AMD EPYC), summing to 45 s.", "Our DFT code, r²SCAN relaxation, 2 runs (spin-polarised): 12 s (5 atoms, 1,458 k-points, 5 steps) and 19 s (10 atoms, 320 k-points, 6 steps) on 16 vCPUs (AMD EPYC).", "Our DFT code, r²SCAN single point with band energies (5 atoms, 1,458 k-points, bands at 322 k-points, spin-polarised): 11 s on 16 vCPUs (AMD EPYC).", "Our DFT code, r²SCAN single point with density of states (5 atoms, 432 k-points, 3,456-point k-mesh for the density of states, spin-polarised): 27 s on 4 vCPUs (AMD EPYC).", "Our DFT code, r²SCAN+SOC single point with density of states (5 atoms, 432 k-points, 3,456-point k-mesh for the density of states): 22 s on 16 vCPUs (AMD EPYC).", "Together these used 34 vCPU-minutes."]}}